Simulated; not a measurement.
{"formula": "Ba2B10O17", "space_group": "P-1", "property": "formation and cohesive energy", "units": {"formation energy": "eV per atom", "cohesive energy": "eV per atom"}, "notes": ["The measured volume is a single paper's, mostly at room temperature, and other papers' can differ from it by 1 or 2%.", "These energies are for 0 K, without zero-point motion, and without spin–orbit coupling unless their method names it.", "The starting structure is a measured one from the Crystallography Open Database, with 58 atoms in the primitive cell.", "A method without structure_from relaxed the crystal itself. Its time sums all of its runs on this crystal, with any search of magnetic orders. A method with structure_from starts from that ground state, whose runs its time leaves out, and so does one with relaxed_again_from, which then relaxes the crystal by its own method. Runs on elements and free atoms, which many crystals share, are mostly left out too. Machines differ, so like runs' times can differ severalfold. K-points are counted before symmetry."], "caution": "Some of these results are doubtful; see the notes after them.", "calculated": {"the local density approximation": [{"method": "LDA", "program": "our DFT code", "notes": ["Its PAW files were made for PBE, and in tests two programs' LDA formation energies typically differed by 0.01 eV per atom, and by 0.02 in oxides."], "values": {"formation energy": -2.895}, "volume_above_measured_percent": -3.2, "vCPU_hours": 0.54, "longest_run": "Our DFT code, LDA single point with band energies (58 atoms, 18 k-points, bands at 85 k-points): 32 s on 16 vCPUs (Intel Xeon)"}], "GGAs": [{"method": "BLYP", "program": "our DFT code", "caution": "Some of these results are doubtful; see the notes after them.", "values": {"formation energy": -2.689}, "volume_above_measured_percent": 9.3, "vCPU_hours": 0.57, "longest_run": "Our DFT code, BLYP single point with band energies (58 atoms, 18 k-points, bands at 95 k-points): 45 s on 16 vCPUs (Intel Xeon)"}, {"method": "PBE", "program": "VASP 6.6.1", "caution": "Some of these results are doubtful; see the notes after them.", "values": {"formation energy": -2.574}, "volume_above_measured_percent": 5.9}, {"method": "PBE", "program": "our DFT code", "caution": "Some of these results are doubtful; see the notes after them.", "values": {"formation energy": -2.575}, "volume_above_measured_percent": 5.9, "vCPU_hours": 0.61, "longest_run": "Our DFT code, PBE relaxation (58 atoms, 18 k-points, 8 steps): 38 s on 16 vCPUs (AMD EPYC)"}, {"method": "PBEsol", "program": "our DFT code", "caution": "Some of these results are doubtful; see the notes after them.", "values": {"formation energy": -2.648}, "volume_above_measured_percent": 1.6, "vCPU_hours": 0.69, "longest_run": "Our DFT code, PBEsol relaxation (58 atoms, 18 k-points, 8 steps): 40 s on 16 vCPUs (AMD EPYC)"}, {"method": "PBEsol", "program": "VASP 6.6.1", "caution": "Some of these results are doubtful; see the notes after them.", "values": {"formation energy": -2.648}, "volume_above_measured_percent": 1.6}, {"method": "revPBE", "program": "our DFT code", "caution": "Some of these results are doubtful; see the notes after them.", "values": {"formation energy": -2.447}, "volume_above_measured_percent": 9.6, "vCPU_hours": 0.71, "longest_run": "Our DFT code, revPBE single point with band energies (58 atoms, 18 k-points, bands at 95 k-points): 36 s on 16 vCPUs (AMD EPYC)"}, {"method": "RPBE", "program": "our DFT code", "caution": "Some of these results are doubtful; see the notes after them.", "values": {"formation energy": -2.439}, "volume_above_measured_percent": 10.7, "vCPU_hours": 0.66, "longest_run": "Our DFT code, RPBE single point with band energies (58 atoms, 18 k-points, bands at 83 k-points): 41 s on 16 vCPUs (AMD EPYC)"}], "GGAs with dispersion forces": [{"method": "BEEF-vdW", "program": "VASP 6.6.1", "values": {"formation energy": -2.573}, "volume_above_measured_percent": 5.9}, {"method": "optB86b-vdW", "program": "VASP 6.6.1", "values": {"formation energy": -2.708}, "volume_above_measured_percent": 0.0}, {"method": "optB88-vdW", "program": "VASP 6.6.1", "values": {"formation energy": -2.784}, "volume_above_measured_percent": 0.7}, {"method": "PBE+D3", "program": "our DFT code", "values": {"formation energy": -2.609}, "volume_above_measured_percent": 2.8, "vCPU_hours": 0.69, "longest_run": "Our DFT code, PBE+D3 relaxation (58 atoms, 18 k-points, 8 steps): 38 s on 16 vCPUs (AMD EPYC)"}, {"method": "rev-vdW-DF2", "program": "VASP 6.6.1", "values": {"formation energy": -2.703}, "volume_above_measured_percent": 0.5}, {"method": "revPBE+D3", "program": "our DFT code", "values": {"formation energy": -2.511}, "volume_above_measured_percent": 3.5, "vCPU_hours": 0.68, "longest_run": "Our DFT code, revPBE+D3 single point with band energies (58 atoms, 18 k-points, bands at 95 k-points): 38 s on 16 vCPUs (AMD EPYC)"}, {"method": "rVV10", "program": "VASP 6.6.1", "values": {"formation energy": -2.7}, "volume_above_measured_percent": 1.7}, {"method": "vdW-DF-cx", "program": "VASP 6.6.1", "values": {"formation energy": -2.659}, "volume_above_measured_percent": -0.4}, {"method": "vdW-DF2", "program": "VASP 6.6.1", "values": {"formation energy": -2.792}, "volume_above_measured_percent": 6.4}, {"method": "vdW-DF3-opt2", "program": "VASP 6.6.1", "values": {"formation energy": -2.732}, "volume_above_measured_percent": -0.3}], "meta-GGAs": [{"method": "LAK", "program": "VASP 6.6.1", "values": {"formation energy": -2.739}, "volume_above_measured_percent": 1.7}, {"method": "MS2", "program": "VASP 6.6.1", "caution": "Some of these results are doubtful; see the notes after them.", "values": {"formation energy": -2.634}, "volume_above_measured_percent": 1.7}, {"method": "revTPSS", "program": "VASP 6.6.1", "notes": ["In our tests this functional took one or more elements, which it isn't run on, to energies that seem too low by over 0.1 eV per atom. A compound could do the same."], "caution": "Some of these results are doubtful; see the notes after them.", "values": {"formation energy": -2.574}, "volume_above_measured_percent": 3.7}, {"method": "r²SCAN", "program": "our DFT code", "values": {"formation energy": -2.769, "cohesive energy": 6.71}, "volume_above_measured_percent": 1.4, "vCPU_hours": 0.69, "longest_run": "Our DFT code, r²SCAN single point with band energies (58 atoms, 18 k-points, bands at 77 k-points): 38 s on 16 vCPUs (AMD EPYC)"}, {"method": "r²SCAN", "program": "VASP 6.6.1", "values": {"formation energy": -2.76, "cohesive energy": 6.67}, "volume_above_measured_percent": 1.3}, {"method": "r²SCAN", "program": "ABINIT 10.8.3", "notes": ["With this program's PAW files, the formation energies of some oxides, nitrides and fluorides lay 0.04 to 0.07 eV per atom from another program's in tests."], "values": {"formation energy": -2.754}, "volume_above_measured_percent": 1.9}, {"method": "r²SCAN+D3", "program": "our DFT code", "values": {"formation energy": -2.787}, "volume_above_measured_percent": -0.7, "vCPU_hours": 0.57, "longest_run": "Our DFT code, r²SCAN+D3 single point with band energies (58 atoms, 18 k-points, bands at 78 k-points): 32 s on 16 vCPUs (AMD EPYC)"}, {"method": "r²SCAN+D4", "program": "our DFT code", "values": {"formation energy": -2.79}, "volume_above_measured_percent": -0.6, "vCPU_hours": 0.68, "longest_run": "Our DFT code, r²SCAN+D4 single point with band energies (58 atoms, 18 k-points, bands at 78 k-points): 45 s on 16 vCPUs (Intel Xeon)"}, {"method": "r²SCAN+rVV10", "program": "our DFT code", "values": {"formation energy": -2.807, "cohesive energy": 6.8}, "volume_above_measured_percent": -1.5, "vCPU_hours": 0.73, "longest_run": "Our DFT code, r²SCAN+rVV10 single point with band energies (58 atoms, 18 k-points, bands at 78 k-points): 36 s on 16 vCPUs (AMD EPYC)"}, {"method": "SCAN", "program": "VASP 6.6.1", "values": {"formation energy": -2.797}, "volume_above_measured_percent": -0.1}], "hybrid functionals": [{"method": "B3LYP", "program": "our DFT code", "caution": "Some of these results are doubtful; see the notes after them.", "values": {"formation energy": -2.817}, "volume_above_measured_percent": 5.8, "vCPU_hours": 1.9, "longest_run": "Our DFT code, B3LYP relaxation (58 atoms, 8 k-points, 7 steps): 3.4 min on 16 vCPUs (AMD EPYC)"}, {"method": "HSE06", "program": "our DFT code", "caution": "Some of these results are doubtful; see the notes after them.", "values": {"formation energy": -2.69}, "volume_above_measured_percent": 3.0, "vCPU_hours": 1.6, "longest_run": "Our DFT code, HSE06 relaxation (58 atoms, 8 k-points, 8 steps): 1.7 min on 16 vCPUs (AMD EPYC)"}, {"method": "HSE06", "program": "VASP 6.6.1", "caution": "Some of these results are doubtful; see the notes after them.", "values": {"formation energy": -2.693}, "volume_above_measured_percent": 2.4}, {"method": "HSE06+D3", "program": "our DFT code", "values": {"formation energy": -2.728}, "volume_above_measured_percent": -0.9, "vCPU_hours": 1.7, "longest_run": "Our DFT code, HSE06+D3 relaxation (58 atoms, 8 k-points, 9 steps): 1.7 min on 16 vCPUs (AMD EPYC)"}, {"method": "HSEsol", "program": "our DFT code", "caution": "Some of these results are doubtful; see the notes after them.", "values": {"formation energy": -2.761}, "volume_above_measured_percent": -0.1, "vCPU_hours": 11, "longest_run": "Our DFT code, HSEsol relaxation (58 atoms, 8 k-points, 12 steps): 32 min on 16 vCPUs (AMD EPYC)"}, {"method": "PBE0", "program": "our DFT code", "caution": "Some of these results are doubtful; see the notes after them.", "values": {"formation energy": -2.694}, "volume_above_measured_percent": 2.9, "vCPU_hours": 2.2, "longest_run": "Our DFT code, PBE0 relaxation (58 atoms, 8 k-points, 8 steps): 3.4 min on 16 vCPUs (Intel Xeon)"}, {"method": "r²SCAN0", "program": "our DFT code", "values": {"formation energy": -2.828}, "volume_above_measured_percent": -0.1, "vCPU_hours": 1.6, "longest_run": "Our DFT code, r²SCAN0 relaxation (58 atoms, 8 k-points, 7 steps): 1.9 min on 16 vCPUs (AMD EPYC)"}, {"method": "r²SCANh", "program": "our DFT code", "values": {"formation energy": -2.793}, "volume_above_measured_percent": 0.8, "vCPU_hours": 2.1, "longest_run": "Our DFT code, r²SCANh relaxation (58 atoms, 8 k-points, 6 steps): 2.9 min on 16 vCPUs (AMD EPYC)"}]}, "without_a_value": [{"methods": ["AM05 in VASP"], "why": "It ran, and gave no value of this that we count. Its report says: Elemental O couldn't be calculated in AM05, so there is no formation energy."}, {"methods": ["r²SCAN-L in VASP"], "why": "Our set-up doesn't run it."}, {"methods": ["OFR2 in VASP"], "why": "Our set-up doesn't run it."}], "notes_on_the_results": {"notes_on_several_methods": [{"methods": ["BLYP", "PBE", "PBEsol", "revPBE", "RPBE", "MS2", "revTPSS", "B3LYP", "HSE06", "HSEsol", "PBE0"], "note": "Its relaxation moved far from the starting structure, so its bonding may differ from the real crystal's."}]}}